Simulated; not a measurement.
{"formula": "C8H16B2CaN4", "space_group": "Ccce", "property": "band gap under pressure", "method": {"name": "r²SCAN+rVV10, from cells of slightly less and more volume with the shape and atoms relaxed, at 0 K", "program": "dft", "known_error": "In our tests of r²SCAN on nine mostly stiff crystals without moments, the gap's dE/d ln V was on average 1.0 eV from the measured one and its dE/dP 7 meV per GPa, though a soft crystal's error per GPa can be many times that."}, "notes": ["Its molecules, chains or layers are only weakly bound to one another, so the modulus, and any slope per GPa, is rough.", "The remaining notes are on the crystal's structure and ground state.", "The gap in r²SCAN+rVV10 is typically 20 to 30% too narrow, by our tests."], "caution": "Some of these results are doubtful; see the notes after them.", "values": {"gap_slope_with_pressure_meV_per_GPa": -55.1, "gap_slope_with_log_volume_eV": 0.73, "least_direct_gap_slope_with_log_volume_eV": 0.73, "hydrostatic_bulk_modulus_GPa": 13.2}, "structure": {"origin_choice": 2, "cell": {"a": 10.288, "b": 10.919, "c": 11.073}, "sites": [["Ca", "4a", 0, 0.25, 0.25], ["B", "8e", 0.2699, 0.25, 0.25], ["C", "16i", 0.0783, 0.0973, 0.5085], ["C", "16i", 0.0673, 0.0135, 0.6021], ["N", "16i", 0.0108, 0.0839, 0.4063], ["H", "16i", 0.1222, 0.0261, 0.6847], ["H", "16i", 0.1417, 0.1761, 0.5169], ["H", "16i", 0.1641, 0.1807, 0.8107], ["H", "16i", 0.2012, 0.1896, 0.1812]], "relaxed_in": "r²SCAN+rVV10", "starting_structure": "a measured one from the Crystallography Open Database"}, "ground_state": {"method": "r²SCAN+rVV10", "program": "dft", "energy_above_hull_meV_per_atom": 366, "band_gap_eV": 3.3, "magnetic_order": "none"}, "notes_on_the_results": {"notes": ["With 2% less and more volume (steps of 0.02 in ln V), and the shape and atoms relaxed, the pressure changes by +0.29 and −0.24 GPa, which is a bulk modulus of 13.2 GPa. Each 1% of volume changes a by 0.73%, b by 0.30% and c by −0.03%.", "The r²SCAN+rVV10 gap changes by −17 meV when squeezed and by +13 meV when stretched, so dE/d ln V is 0.73 eV and dE/dP is −55.1 meV per GPa.", "The gap stays direct, so the least direct gap has nearly the same slope.", "A small strain leads to a lower energy, so the structure may be unstable, and these results are for it with its symmetry kept.", "A slope of under 1 eV in the volume is within the method's error, so even its sign is unsure.", "The remaining notes are on the crystal's structure and ground state.", "Its volume ends 6% smaller than in the measured structure from which it began. The calculation leaves out thermal and zero-point expansion."]}, "run_times": {"this_property": ["r²SCAN+rVV10 relaxation in a fixed cell, 8 runs (62 atoms, 72 k-points): from 15 s (1 step) to 52 s (8 steps) on 16 vCPUs (AMD EPYC), summing to 4.0 min.", "r²SCAN+rVV10 single point with band energies, 3 runs (62 atoms, 16 k-points, bands at 12 k-points): 10 to 13 s each on 16 vCPUs (AMD EPYC), summing to 34 s.", "Together these used 73 vCPU-minutes."]}}